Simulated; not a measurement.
{"formula": "La3Pd2In9", "space_group": "Immm", "property": "optical response and colour of a metal", "method": {"name": "r²SCAN", "program": "dft", "known_error": "In our tests on 21 metals, its reflectance near 633 nm missed the measured one by 4 percentage points in the median, but by 19 to 28 in copper, TiN and AuAl₂, and in an earlier test by 38 in VN."}, "notes": ["The spectrum is that of independent particles, without local fields or spin–orbit coupling. The free electrons' damping isn't calculated, but taken as 0.1 eV. The transitions between bands are smeared by 0.1 eV, and their lifetimes, which would smooth peaks and dips, are left out.", "A reflectance is a flat surface's at normal incidence, and the colour is that of its mirror reflection in daylight. They and ε are means over polarisations. The film is free-standing and has that mean ε, and the sunlight is AM1.5G. The sphere is far smaller than the wavelength, and a value for a range is a mean over photon energy.", "r²SCAN misplaces the f levels of La, so the transitions from or to them are unreliable.", "The lowest plasmon is taken as the first energy at which ε₁ rises through zero with an ε₂ under 2, or under 5 if that zero is sharp. The strongest peak of energy loss can lie far higher. Over 8 eV ε₁ often grazes zero, so the plasmon can be many eV wide, and another zero could have counted. Its energy hasn't been tested against measurement."], "structure": {"cell": {"a": 4.703, "b": 10.914, "c": 13.554}, "sites": [["La", "2a", 0, 0, 0], ["La", "4i", 0, 0, 0.3175], ["Pd", "4h", 0, 0.2077, 0.5], ["In", "2d", 0.5, 0, 0.5], ["In", "8l", 0, 0.2806, 0.128], ["In", "8l", 0, 0.3691, 0.3414]], "relaxed_in": "r²SCAN", "starting_structure": "a calculated one from the Alexandria database"}, "values": {"unscreened_plasma_energy_of_free_electrons_eV": 3.13, "least_unscreened_plasma_energy_over_polarisations_eV": 2.3, "polarisation_of_plasmon_and_onset": "along b", "lowest_plasmon_eV": 11.75, "interband_onset_eV": null, "reflectance_percent": {"450 nm": 52, "550 nm": 54, "633 nm": 61, "650 nm": 61}, "permittivity_at_633_nm": {"ε1": -5.2, "ε2": 24}, "interband_ε2": {"0.5 eV": 53, "0.75 eV": 40, "1 eV": 35, "1.25 eV": 33, "1.5 eV": 33, "2 eV": 23, "3 eV": 14, "5 eV": 7.5}, "plasmonic_quality_−ε1/ε2_at_633_nm": 0.22, "colour_CIELAB": {"L*": 80, "a*": 3, "b*": 3, "C*": 4}, "sunlight_absorbed_by_an_opaque_piece_percent": 41, "daylight_through_a_10_nm_film_percent": 23, "width_of_hyperbolic_range_eV": 0.0, "absorption_of_a_small_sphere_in_water_um2_per_um3": {"400 to 700 nm": 15, "700 to 1350 nm": 4.0}, "mean_interband_ε2_from_800_to_2500_nm": 38}, "ground_state": {"method": "r²SCAN", "program": "dft", "energy_above_hull_meV_per_atom": 31, "magnetic_order": "none"}, "notes_on_the_results": {"notes": ["The free electrons' plasma energy is 3.13 eV (3.4 along a, 3.6 along b and 2.3 along c). The plasmon is given for light polarised along b, where the crystal conducts best. That polarisation's ε₁ first rises through zero at 0.84 eV, but with an ε₂ of 50 that is too damped to count as a plasmon. The lowest zero that is sharp, or has little loss, is the plasmon at 11.75 eV.", "For light polarised along b, the ε₂ of the transitions between bands is already over 1 at 0.3 eV, the lowest energy that is looked at, so no onset is given. A clear window, in which it stays under 1 just above the plasmon, is looked for only where the plasmon lies under 5 eV.", "At 633 nm, depending on the polarisation, it reflects 57% along a, 59% along b and 66% along c, a contrast of 9 points.", "The absorption of a small sphere of it in water has no strong, clear peak between 0.5 and 5 eV, but rises to 70 μm² per μm³ by 5 eV. The sphere's plasmon needs ε₁ near −3.5 and a small ε₂.", "From 0.97 eV to 1.91 eV, ε₁ is negative for one polarisation and positive for another, and that is the widest of several such stretches. But to count as hyperbolic it has to be larger in size than ε₂ in both, and no such range is 0.05 eV wide. Within that stretch it comes nearest at 1.45 eV, where ε is 12 + 31i along a, −12 + 32i along b and 12 + 37i along c."]}, "run_times": {"this_property": ["r²SCAN single point with independent-particle optics (14 atoms, 160 k-points, 80-point k-mesh for the optics, 238 bands, k·p interpolation between the k-points): 4.1 min on 4 vCPUs (Intel Xeon)."]}}